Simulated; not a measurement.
{"formula": "Tl2Mn2ZrSe4", "space_group": "C2/m", "property": "relaxed structure and formation energy", "method": {"name": "r²SCAN", "program": "our DFT code", "known_error": "On magnetic metals in our tests, it missed measured formation enthalpies by 0.08 eV per atom and volumes by 2% on average. Its competing phases and elements may have used any of our builds. Put on one zero, their energies agreed within 0.13 meV per atom in nine of ten, but about one magnetic run in fifty ended in another state."}, "notes": ["A learned potential took the relaxation's first steps, and DFT finished it. No distortion of lower symmetry was looked for, except any that an order of spins or orbitals brings, so the crystal may be unstable against one.", "The values with spin–orbit coupling rest on a further run, with no atom moved and the spins started along c. All the others leave it out. In our tests on six compounds, our DFT code and VASP differed by 0.01 eV per atom on average in the coupling's effect on the formation energy.", "The hull is built from a list of measured and predicted phases of these elements, in the same method. Most of those were relaxed by a learned potential and then loosely by DFT, which in a few left the potential's cell as it was.", "In our tests the cohesive energies of 22 transition metals missed by 0.4 eV per atom on average, and a compound carries its elements' errors in proportion.", "Without spin–orbit coupling, which lowers free atoms of Tl, Pb, Bi and Po, the cohesive energy is too high.", "A label such as Se1 counts that element's sites, in the structure's order.", "Our list of phases has no other structure of this formula, so none was compared.", "r²SCAN can give a metal moments that are too large, or that the real one lacks, and can choose the wrong order."], "caution": "Some of these results are doubtful; see the notes after them.", "values": {"formation_energy_eV_per_atom": -0.901, "energy_above_hull_meV_per_atom": 57, "cohesive_energy_eV_per_atom": 3.84, "band_gap_eV": 0.0, "states_at_fermi_level_per_eV_per_atom": 0.11, "unenhanced_sommerfeld_coefficient_mJ_per_K2_per_mol_of_atoms": 0.25, "density_g_per_cm3": 6.9, "volume_Å3_per_atom": 24.74, "magnetic_order": "antiferromagnetic", "kind_of_order_is_decided_in_this_method": true, "net_moment_μB_per_formula_unit": 0.0, "formation_energy_with_spin_orbit_eV_per_atom": -0.869, "band_gap_with_spin_orbit_eV": 0.0, "states_at_fermi_level_with_spin_orbit_per_eV_per_atom": 0.2, "dimensions_of_bonding": 3, "is_polar": false, "nearest_neighbours_Å": {"Mn–Se": 2.46, "Zr–Se": 2.79, "Tl–Se": 3.38}, "neighbours": {"Tl": "7 Se at 3.38 to 3.46 Å and 1 Tl at 3.66 Å", "Mn": "4 Se (1 at 2.46, 2 at 2.51 and 1 at 2.55 Å), 2 Mn at 3.01 Å and 2 Zr at 3.22 Å [MnSe₄ tetrahedron, angles 104 to 114°]", "Zr": "6 Se (4 at 2.79 and 2 at 2.85 Å) and 4 Mn at 3.22 Å [ZrSe₆ octahedron, angles 85 to 95°]", "Se1": "3 Mn (2 at 2.51 and 1 at 2.55 Å), 1 Zr at 2.85 Å and 3 Tl (1 at 3.38 and 2 at 3.46 Å)", "Se2": "1 Mn at 2.46 Å, 2 Zr at 2.79 Å and 4 Tl (2 at 3.39 and 2 at 3.40 Å)"}, "shortest_distances_of_other_pairs_Å": {"Tl–Mn": 3.87, "Zr–Zr": 3.97}, "lowest_mixture_of_other_formulas": [{"formula": "MnSe", "space_group": "F-43m", "share_of_atoms": 0.444, "formation_energy_eV_per_atom": -0.94, "structure_is_from": "the Materials Project"}, {"formula": "TlZrSe2", "space_group": "P-3m1", "share_of_atoms": 0.444, "formation_energy_eV_per_atom": -1.214, "structure_is_from": "Alexandria"}, {"formula": "Tl", "share_of_atoms": 0.111}], "energy_above_that_mixture_meV_per_atom": 57}, "structure": {"cell": {"a": 14.588, "b": 3.973, "c": 8.003, "beta": 106.27}, "sites": [["Tl", "4i", 0.1303, 0, 0.5467], ["Mn", "4i", 0.3302, 0, 0.0236], ["Zr", "2a", 0, 0, 0], ["Se", "4i", 0.1989, 0, 0.177], ["Se", "4i", 0.4881, 0, 0.2383]], "relaxed_in": "r²SCAN", "before_relaxation": {"source": "a calculated one from the Alexandria database", "space_group": "C2/m", "cell": {"a": 14.747, "b": 3.955, "c": 7.985, "beta": 107.32}, "sites": [["Tl", "4i", 0.138, 0, 0.5706], ["Mn", "4i", 0.3299, 0, 0.033], ["Zr", "2a", 0, 0, 0], ["Se", "4i", 0.1935, 0, 0.1745], ["Se", "4i", 0.4912, 0, 0.2388]]}}, "notes_on_the_results": {"notes": ["The states at the Fermi level are averaged over about 0.1 eV. Its bands overlap so little that this average may be what gives it most of them, so they and the Sommerfeld coefficient are only rough.", "Through its 7 Se, Tl shares faces with 3 Tl and 1 Zr, edges with 4 Tl, 3 Mn and 1 Zr, and corners with 7 Mn and 6 Zr. Through its 4 Se, Mn shares edges with 3 Tl, 2 Mn and 2 Zr, and corners with 7 Tl, 2 Mn (Mn–Se–Mn 104°) and 1 Zr. Through its 6 Se, Zr shares faces with 2 Tl, edges with 2 Tl, 4 Mn and 2 Zr, and corners with 12 Tl and 2 Mn.", "The formation energy is relative to hcp Tl, antiferromagnetic δ-Mn (lower in r²SCAN than its usual form), ω-Zr (lower in r²SCAN than its usual form) and trigonal Se.", "The MnSe in the mixture lies 40 meV per atom below its usual form, which is in space group Fm-3m (COD 1541251).", "It has no gap, as the valence and conduction bands overlap, by at least 0.08 eV.", "With spin–orbit coupling it has no gap, as the valence and conduction bands overlap by at least 0.14 eV. Without it there is none, as they overlap by at least 0.08 eV. The two overlaps come from different k-points, so a change in them needn't all be the coupling's.", "Its bands, in r²SCAN, touch or overlap only slightly, and that functional can close a real gap."]}, "run_times": {"relaxation_and_ground_state": ["The learned potential PET-OMat, first guess at the structure, which DFT may not use (9 atoms): 15 s on 4 vCPUs (Intel Xeon).", "Our DFT code, r²SCAN single point (9 atoms, 48 k-points, spin-polarised): 70 s on 4 vCPUs (Intel Xeon).", "Our DFT code, r²SCAN single point (9 atoms, 160 k-points, spin-polarised, light settings): 34 s on 16 vCPUs (Intel Xeon).", "Our DFT code, r²SCAN relaxation, 4 runs (spin-polarised): from 18 s (18 atoms, 84 k-points, 7 steps) to 54 s (9 atoms, 200 k-points, 8 steps) on 16 vCPUs, summing to 2.4 min.", "Our DFT code, r²SCAN single point, 13 runs (spin-polarised, light settings): from 4 s (9 atoms, 160 k-points) to 67 s (18 atoms, 80 k-points) on 16 vCPUs, summing to 6.1 min.", "Our DFT code, r²SCAN single point with band energies, 3 runs (18 atoms, 210 k-points, spin-polarised): from 22 s (bands at 45 k-points) to 90 s (bands at 178 k-points) on 16 vCPUs, summing to 2.7 min.", "Our DFT code, r²SCAN single point with density of states (18 atoms, 48 k-points, 384-point k-mesh for the density of states, spin-polarised): 69 s on 16 vCPUs (Intel Xeon).", "Our DFT code, r²SCAN+SOC single point with density of states (18 atoms, 48 k-points, 384-point k-mesh for the density of states): 4.1 min on 16 vCPUs (Intel Xeon).", "Our DFT code, r²SCAN+SOC single point with band energies (18 atoms, 48 k-points, bands at 13 k-points): 57 s on 16 vCPUs (AMD EPYC).", "Together these used 4.9 vCPU-hours."]}}